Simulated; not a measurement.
{"formula": "Au6Zn2In", "space_group": "C2/m", "property": "electric field gradients and quadrupole couplings", "method": {"name": "r²SCAN", "program": "dft", "known_error": "These runs use's own PAW data, which differ from the ground state's."}, "notes": ["The gradients are for atoms at rest. Vzz is the tensor's principal value of largest size. A coupling is the size of eQVzz/h, for the isotope's tabulated quadrupole moment Q (Stone, IAEA, INDC(NDS)-0833, 2021). A site's number counts its element's sites in the structure's order.", "Spin–orbit coupling is left out, which can move the gradients at and beside Au and In. In our tests it moved some heavy elements' by next to nothing, and Bi's in Bi₂Se₃ by over half."], "caution": "Some of these results are doubtful; see the notes after them.", "structure": {"cell": {"a": 4.659, "b": 14.323, "c": 5.278, "beta": 116.31}, "sites": [["Au", "4i", 0.3346, 0, 0.1726], ["Au", "8j", 0.1515, 0.3216, 0.3006], ["Zn", "4g", 0, 0.159, 0], ["In", "2c", 0, 0, 0.5]], "relaxed_in": "r²SCAN", "starting_structure": "a calculated one from the Alexandria database"}, "values": {"sites": {"Au1": {"Vzz_1e21_V_per_m2": -13.3, "asymmetry": 1.0, "isotope": "197Au", "quadrupole_coupling_size_MHz": 176, "highest_NQR_line_MHz": 101}, "Au2": {"Vzz_1e21_V_per_m2": -10.7, "asymmetry": 0.33, "Vzz_axis": "at 83° to its shortest bond (to Zn)", "isotope": "197Au", "quadrupole_coupling_size_MHz": 142, "highest_NQR_line_MHz": 72.2}, "Zn": {"Vzz_1e21_V_per_m2": 3.74, "asymmetry": 0.1, "isotope": "67Zn", "quadrupole_coupling_size_MHz": 11.0, "highest_NQR_line_MHz": 3.3}, "In": {"Vzz_1e21_V_per_m2": -11.8, "asymmetry": 0.27, "isotope": "115In", "quadrupole_coupling_size_MHz": 221, "highest_NQR_line_MHz": 36.6}}}, "ground_state": {"method": "r²SCAN", "program": "dft", "energy_above_hull_meV_per_atom": 32, "magnetic_order": "none"}, "notes_on_the_results": {"notes": ["By Löwdin's projections in the DFT code, Au1's d orbitals hold 9.72 electrons, and dxy + dx²−y² − (dxz + dyz)/2 − dz² is +0.03, with z along the axis of Vzz; Au2's d orbitals hold 9.77 electrons, and dxy + dx²−y² − (dxz + dyz)/2 − dz² is 0.00, with z along the axis of Vzz. These counts move charge from anions to cations, so they compare only between sites with like neighbours, and to about 0.03 electron. A positive imbalance makes Vzz more positive, but uneven p orbitals, which aren't counted, often outweigh it.", "The gradient at Au1 and Au2 is less sure than the known error says. Those of linear gold(I) were 11 to 38% too small, and those of square-planar gold(III) up to 1.9 mm/s off, most of all where the measured one is near zero.", "At Zn and In, a coarser mesh of k-points may change the gradient by up to a quarter, or by 0.04 × 10²¹ V/m² where it is small.", "Where the asymmetry is near 1, Vzz's sign and axis say little."]}, "run_times": {"this_property": ["r²SCAN single point with electric field gradients (9 atoms, 2,808 k-points): 58 s on 16 vCPUs (Intel Xeon).", "r²SCAN single point with electric field gradients on a coarser k-mesh as a check (9 atoms, 1,296 k-points): 1.9 min on 4 vCPUs (Intel Xeon).", "r²SCAN single point (9 atoms, 648 k-points): 26 s on 16 vCPUs (AMD EPYC).", "Together these used 30 vCPU-minutes."]}}